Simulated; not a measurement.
{"formula": "Ga3AlN4", "space_group": "P-43m", "property": "lattice thermal conductivity", "of": {"temperature_K": 600}, "method": {"name": "the phonons' Boltzmann equation with three-phonon, four-phonon and isotope scattering, and wave-like tunnelling between branches, on forces from r²SCAN", "program": "The DFT code, phono3py 4.13 and FourPhonon 1.3, with our own scripts for the force constants", "known_error": "In our test of r²SCAN near 300 K on 44 crystals that are bonded in three dimensions, it lay typically 13% above single crystals' measured values and 50% above polycrystals', and one in ten was off by a factor of 2."}, "notes": ["Ga and Al are ordered here on sites with like surroundings, over which a real sample may mix them at random. The conductivity is the ordered model's. Scattering by disorder is left out, so the disordered alloy's may be several times lower, above all where it mixes unlike masses.", "The conductivity is a mean over directions, for the perfect lattice as it is at 0 K, whether or not that survives to this temperature.", "The force constants were fitted to the forces in 78 randomly displaced supercells, with Born charges found by perturbation theory with r²SCAN.", "The strongest bonds set the cubic forces' share, which says little of a loosely held atom.", "The carriers' medians are weighted by the heat that each mode carries, and that of the free path needn't be the product of the other two. These medians follow whichever modes still carry the heat, so more scattering can raise them.", "Branches are counted from the lowest at each wavevector.", "The phonons' mesh has 1,331 wavevectors, and a listed mode's share of the heat is that of all its equivalent wavevectors together. The modes nearest Γ also stand for the longer waves that the mesh misses, so their shares, and those of the lowest frequencies, depend on the mesh.", "Tunnelling between branches is in the conductivity, and is left out of the shares of the heat and of the medians.", "The grains' walls are taken to scatter every phonon.", "Wavevectors q are in the reciprocal axes of the conventional cell.", "The remaining notes are on the crystal's structure and ground state.", "The gap in r²SCAN is typically 20 to 30% too narrow, by our tests."], "values": {"conductivity_W_per_m_K": 51, "isotopically_pure_conductivity_W_per_m_K": 53, "conductivity_in_100_nm_grains_W_per_m_K": 23, "frequency_below_which_heat_is_carried_in_100_nm_grains_cm-1": {"50%": 141, "90%": 231}, "percent_of_heat_by_the_lowest_three_branches_in_100_nm_grains": 77, "lattice_thermal_diffusivity_mm2_per_s": 15, "isochoric_heat_capacity_MJ_per_m3_K": 3.32, "heat_carriers": {"median_free_path_nm": 120, "median_speed_km_per_s": 4.3, "median_lifetime_ps": 26, "percent_of_heat_capacity_that_carries_half_the_heat": 1.6}, "frequency_below_which_heat_is_carried_cm-1": {"50%": 118, "90%": 185}, "percent_of_heat_by_frequency_cm-1": {"0 to 50": 16, "50 to 75": 8, "75 to 100": 18, "100 to 125": 17, "125 to 150": 17, "150 to 175": 12, "175 to 200": 4, "200 to 225": 2, "225 to 250": 3, "over 250": 3}, "percent_of_heat_by_branch": {"1": 34, "2": 28, "3": 26, "4": 3, "5": 1, "6": 1, "7 to 24": 7}, "modes_that_carry_the_most_heat": [{"branch": 3, "at": "q = (1/11, 0, 0)", "equivalent_wavevectors": 6, "frequency_cm-1": 50, "speed_km_per_s": 7.2, "lifetime_ps": 160, "percent_of_heat": 6.3}, {"branch": 3, "at": "q = (1/11, 1/11, 0)", "equivalent_wavevectors": 12, "frequency_cm-1": 80, "speed_km_per_s": 8.0, "lifetime_ps": 62, "percent_of_heat": 5.3}, {"branch": 1, "at": "q = (1/11, 0, 0)", "equivalent_wavevectors": 6, "frequency_cm-1": 37, "speed_km_per_s": 5.4, "lifetime_ps": 130, "percent_of_heat": 3.0}, {"branch": 2, "at": "q = (1/11, 0, 0)", "equivalent_wavevectors": 6, "frequency_cm-1": 37, "speed_km_per_s": 5.4, "lifetime_ps": 130, "percent_of_heat": 3.0}, {"branch": 3, "at": "q = (2/11, 1/11, 0)", "equivalent_wavevectors": 24, "frequency_cm-1": 119, "speed_km_per_s": 7.3, "lifetime_ps": 26, "percent_of_heat": 2.9}, {"branch": 1, "at": "q = (2/11, 1/11, 0)", "equivalent_wavevectors": 24, "frequency_cm-1": 62, "speed_km_per_s": 5.2, "lifetime_ps": 50, "percent_of_heat": 2.8}, {"branch": 3, "at": "q = (2/11, 1/11, 1/11)", "equivalent_wavevectors": 24, "frequency_cm-1": 138, "speed_km_per_s": 7.6, "lifetime_ps": 21, "percent_of_heat": 2.4}, {"branch": 1, "at": "q = (3/11, 2/11, 1/11)", "equivalent_wavevectors": 48, "frequency_cm-1": 94, "speed_km_per_s": 4.0, "lifetime_ps": 37, "percent_of_heat": 2.2}], "heat_capacity_weighted_anharmonic_linewidth_percent_of_frequency": 0.85, "cubic_forces_at_classical_thermal_displacements_percent_of_harmonic": 19, "four_phonon_percent_of_heat_carrying_phonons_scattering": 7, "tunnelling_percent_of_conductivity": 1}, "structure": {"cell": {"a": 4.466}, "sites": [["Ga", "3c", 0, 0.5, 0.5], ["Al", "1a", 0, 0, 0], ["N", "4e", 0.2447, 0.2447, 0.2447]], "relaxed_in": "r²SCAN", "starting_structure": "a calculated one from the Open Quantum Materials Database"}, "ground_state": {"method": "r²SCAN", "program": "dft", "energy_above_hull_meV_per_atom": 12, "magnetic_order": "none"}, "notes_on_the_results": {"notes": ["The conductivity would be 8% higher without four-phonon scattering, and unchanged in the relaxation-time approximation.", "Our own correction for the longest sound waves, which phono3py's mesh samples poorly, gives 10% of the conductivity.", "By the fitted force constants, the lowest optical mode at Γ is 197 cm⁻¹, with 94% of its kinetic energy on Ga; and the lowest mode of the waves that double the cell, at R, is 141 cm⁻¹, with 88% of its kinetic energy on Ga and 12% on N.", "A separate calculation of its harmonic spectrum, by frozen waves, found no imaginary mode at its own wavevectors.", "The remaining notes are on the crystal's structure and ground state.", "Another structure of this formula, one from the Materials Project in space group Pm, lies 8 meV per atom below the crystal."]}, "run_times": {"this_property": ["Drawing of randomly displaced supercells: 1 s on 4 vCPUs (AMD EPYC).", "r²SCAN single point, 82 runs: from 5 s (32 atoms, 6 k-points) to 20 s (40 atoms, 16 k-points) on 4 vCPUs (AMD EPYC), summing to 15 min.", "r²SCAN DFPT permittivity and Born charges with their ground state (8 atoms, 256 k-points, further k-points of its own for the field's response): 15 s on 4 vCPUs (AMD EPYC).", "phono3py and FourPhonon, phonon Boltzmann transport with three-phonon scattering and randomly sampled four-phonon processes, after a fit of force constants to given forces (8 atoms, 1,331 three-phonon q-points): 62 s on 16 vCPUs (AMD EPYC).", "Together these used 79 vCPU-minutes."]}}